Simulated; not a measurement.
{"formula": "BaSr2(BO3)2", "space_group": "C2/m", "property": "elastic stiffness", "method": {"name": "r²SCAN, from the stresses under strains of about 1% with the atoms relaxed, at 0 K", "program": "dft", "known_error": "In our tests of r²SCAN on semiconductors and insulators without moments, the bulk modulus was typically 6% from the measured one (167 crystals), and the shear modulus 4%, mostly too high (57)."}, "notes": ["The constants are the independent ones, in Voigt's notation, with x along a and y in the plane of a and b.", "The first three moduli are a polycrystal's, as Hill's means of Reuss's and Voigt's bounds, and they give the sound speeds and the Debye temperature. The hydrostatic bulk modulus is a single crystal's, in the limit of zero pressure. The minimum conductivity is Cahill's estimate of what vibrations alone would carry in the same solid fully disordered, at high temperature, and isn't the crystal's.", "An elastically stable crystal can still have unstable vibrations.", "The remaining notes are on the crystal's structure and ground state.", "The gap in r²SCAN is typically 20 to 30% too narrow, by our tests."], "caution": "Some of these results are doubtful; see the notes after them.", "values": {"bulk_modulus_GPa": 49.2, "shear_modulus_GPa": 27.8, "young_modulus_GPa": 70.1, "poisson_ratio": 0.26, "elastically_stable": true, "elastic_constants_GPa": {"C11": 147, "C12": 23.9, "C13": 26.8, "C22": 157, "C23": 39.3, "C33": 44.8, "C44": 18.6, "C55": 49.0, "C66": 24.2, "C15": 38.1, "C25": 5.9, "C35": 6.0, "C46": 12.4}, "density_g_per_cm3": 4.47, "hydrostatic_bulk_modulus_GPa": 39.8, "bulk_modulus_bounds_GPa": [39.8, 58.7], "shear_modulus_bounds_GPa": [19.9, 35.6], "universal_anisotropy_index": 4.4, "bulk_over_shear_modulus": 1.77, "young_moduli_along_x_y_z_GPa": [106, 122, 31.9], "linear_compressibilities_along_x_y_z_per_TPa": [4.69, 1.02, 19.4], "longitudinal_sound_speed_km_per_s": 4.39, "transverse_sound_speed_km_per_s": 2.49, "mean_sound_speed_km_per_s": 2.77, "debye_temperature_K": 338, "minimum_lattice_thermal_conductivity_W_per_m_K": 0.88}, "structure": {"cell": {"a": 9.292, "b": 5.22, "c": 7.217, "beta": 114.18}, "sites": [["Ba", "2a", 0, 0, 0], ["Sr", "4i", 0.1904, 0, 0.6456], ["B", "4i", 0.4721, 0, 0.2817], ["O", "4i", 0.3121, 0, 0.1719], ["O", "8j", 0.057, 0.2728, 0.3331]], "relaxed_in": "r²SCAN", "starting_structure": "a calculated one from the Open Quantum Materials Database"}, "ground_state": {"method": "r²SCAN", "program": "dft", "energy_above_hull_meV_per_atom": 84, "magnetic_order": "none"}, "notes_on_the_results": {"notes": ["The crystal is so anisotropic that its polycrystal's moduli are only a rough guide."]}, "run_times": {"this_property": ["r²SCAN relaxation in a fixed cell for the elastic constants, 9 runs (11 atoms, 144 k-points): from 9 s (6 steps) to 27 s (5 steps) on 16 vCPUs, summing to 2.3 min."]}}